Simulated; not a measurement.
{"formula": "EuPt4Ag", "space_group": "F-43m", "property": "Bader charges", "method": {"name": "r²SCAN, with Bader's analysis of the density", "program": "our DFT code", "known_error": "In our tests on over 100 crystals, our DFT code's and VASP's mean charges of an element differed by 0.01 e in the median, and by about 0.3 e at most, in perchlorates, where our DFT code's match a calculation with all the electrons."}, "notes": ["A Bader charge is not an oxidation state: in a salt it's usually smaller, and in an alloy it also counts how the atoms share the space.", "Our own script averages the atoms' charges, and gives any maximum of the density on a bond between two like atoms of a non-metal or metalloid to those atoms.", "Electrons between the atoms, as in an electride, count as an atom's unless the density has a maximum there.", "The values leave out spin–orbit coupling.", "The remaining notes are on the crystal's structure and ground state.", "r²SCAN puts Eu's filled 4f levels too high, which narrows the gap of a compound of divalent Eu or closes it, and its volume can be 5% too small. It also binds trivalent Eu too weakly, by about 0.6 eV for each Eu atom beyond its usual error, in our test against measurement.", "r²SCAN can choose the wrong magnetic order in a metal."], "caution": "The crystal's structure or ground state is in some doubt; see the notes after the results.", "structure": {"cell": {"a": 7.585}, "sites": [["Eu", "4a", 0, 0, 0], ["Pt", "16e", 0.6247, 0.6247, 0.6247], ["Ag", "4c", 0.25, 0.25, 0.25]], "relaxed_in": "r²SCAN", "starting_structure": "a calculated one from the Alexandria database"}, "values": {"mean_charges_e": {"Eu": 1.5, "Pt": -0.43, "Ag": 0.23}, "mean_basin_volumes_Å3": {"Eu": 16.6, "Pt": 18.7, "Ag": 17.7}}, "ground_state": {"method": "r²SCAN", "program": "our DFT code", "energy_above_hull_meV_per_atom": 0, "magnetic_order": "ferromagnetic", "kind_of_order_is_decided_in_this_method": false}, "notes_on_the_results": {"notes": ["The remaining notes are on the crystal's structure and ground state.", "The magnetic order is undecided, since the lowest states are too close to rank with confidence."]}, "run_times": {"this_property": ["Our DFT code, r²SCAN single point with Bader charges (6 atoms, 1,024 k-points, spin-polarised): 61 s on 4 vCPUs (Intel Xeon)."]}}